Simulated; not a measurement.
{"series": "Loss of a proton from Zn(II) with n × 1,2,4-triazole, at a net charge of +2", "what_changes": "the number of ligands, n", "about": "These values are gathered from the members' own records, and the series may have further members that aren't given here. A pair of members is compared in the methods that have both. The methods disagree on it if two put it in opposite orders, each by more than any stated margin, and it's otherwise too close to tell if one is within that margin. Signs are counted likewise. A percentage is null where the mean size is within the margin. Agreement between methods doesn't show that they're right.", "quantities": [{"quantity": "pKa, with 12 outer waters", "methods_and_checks": ["Single points in def2-TZVPD and SMD water, with any CCSD(T) in a local approximation (DLPNO) and near its basis limit, on B3LYP-D4's structures and vibrations of the lowest forms that a learned potential proposed, at 25 °C. Any CCSD(T) has ωB97M-V's outer waters. All methods share their arrangements, which scatter by about 6 kJ/mol a solute, so small differences between members may be chance. Against 183 pKa values of complexes and oxoacids that were measured, or follow from measured constants, ωB97M-V's values with 12 outer waters were 1.6 powers of ten off on average (26% of their mean size), with a mean error of −0.3. The other methods' average misses were: PBE0-D3(BJ) 2.2, r²SCAN-D4 2.6, CCSD(T) 2.1 (on 81). Between like-charged cases that differ only in the ion or the ligand, the 1548 changes were off by 55% of their measured mean size, and 90% of the 1221 of a power of ten or more had the right sign. Within one oxidation state, the 563 changes were off by 80% of their measured mean size, and 85% of the 362 of a power of ten or more had the right sign. The check of ωB97M-V, whose marks were 2 powers of ten, 50% and 85%, was missed. "], "members": [{"member": "n = 1", "note": "[Zn(C₂H₃N₃)(H₂O)₅]²⁺ ⇌ [Zn(C₂H₂N₃)(H₂O)₅]⁺ + H⁺.", "ωB97M-V": 8.7, "PBE0-D3(BJ)": 6.5, "r²SCAN-D4": 6.1, "CCSD(T)": 8.4}, {"member": "n = 2", "note": "[Zn(C₂H₃N₃)₂(H₂O)₄]²⁺ ⇌ [Zn(C₂H₂N₃)(C₂H₃N₃)(H₂O)₄]⁺ + H⁺.", "ωB97M-V": 4.5, "PBE0-D3(BJ)": 3.9, "r²SCAN-D4": 3.6}], "agreement": {"margin": 0.5, "all methods": {"on_each_member's_sign": {"agree": 2, "disagree": 0}, "on_each_pair's_order": {"agree": 1, "disagree": 0}}, "PBE0-D3(BJ) against ωB97M-V": {"on_each_member's_sign": {"agree": 2, "disagree": 0}, "on_each_pair's_order": {"agree": 1, "disagree": 0}, "mean_difference": -1.4, "mean_absolute_difference_as_percent_of_the_mean_size": 21.2, "mean_absolute_difference_in_changes_between_members_as_percent_of_their_mean_size": 38.1}, "r²SCAN-D4 against ωB97M-V": {"on_each_member's_sign": {"agree": 2, "disagree": 0}, "on_each_pair's_order": {"agree": 1, "disagree": 0}, "mean_difference": -1.75, "mean_absolute_difference_as_percent_of_the_mean_size": 26.5, "mean_absolute_difference_in_changes_between_members_as_percent_of_their_mean_size": 40.5}}}, {"quantity": "pKa, with no outer waters", "methods_and_checks": ["Single points in def2-TZVPD and SMD water, with any CCSD(T) in a local approximation (DLPNO) and near its basis limit, on B3LYP-D4's structures and vibrations of the lowest forms that a learned potential proposed, at 25 °C. Each species' form was chosen by ωB97M-V, allowing for outer waters, and so needn't be its lowest without them, or in another method. Against 184 pKa values of complexes and oxoacids that were measured, or follow from measured constants, ωB97M-V's values with no outer waters were 3.7 powers of ten off on average (61% of their mean size), with a mean error of −1.6. The other methods' average misses were: PBE0-D3(BJ) 3.7, r²SCAN-D4 3.6, LC-ωPBE-D3(BJ) 3.8, CCSD(T) 4.3 (on 98). Between like-charged cases that differ only in the ion or the ligand, the 1583 changes were off by 91% of their measured mean size, and 87% of the 1256 of a power of ten or more had the right sign. Within one oxidation state, the 564 changes were off by 118% of their measured mean size, and 85% of the 363 of a power of ten or more had the right sign. The check of ωB97M-V, whose marks were 2 powers of ten, 50% and 85%, was missed. "], "members": [{"member": "n = 1", "note": "[Zn(C₂H₃N₃)(H₂O)₅]²⁺ ⇌ [Zn(C₂H₂N₃)(H₂O)₅]⁺ + H⁺.", "ωB97M-V": 6.1, "PBE0-D3(BJ)": 8.4, "r²SCAN-D4": 7.1, "LC-ωPBE-D3(BJ)": 9.6, "CCSD(T)": 7.5}, {"member": "n = 2", "note": "[Zn(C₂H₃N₃)₂(H₂O)₄]²⁺ ⇌ [Zn(C₂H₂N₃)(C₂H₃N₃)(H₂O)₄]⁺ + H⁺.", "ωB97M-V": 4.3, "PBE0-D3(BJ)": 6.8, "r²SCAN-D4": 5.6, "LC-ωPBE-D3(BJ)": 7.8}], "agreement": {"margin": 0.5, "all methods": {"on_each_member's_sign": {"agree": 2, "disagree": 0}, "on_each_pair's_order": {"agree": 1, "disagree": 0}}, "PBE0-D3(BJ) against ωB97M-V": {"on_each_member's_sign": {"agree": 2, "disagree": 0}, "on_each_pair's_order": {"agree": 1, "disagree": 0}, "mean_difference": 2.4, "mean_absolute_difference_as_percent_of_the_mean_size": 46.2, "mean_absolute_difference_in_changes_between_members_as_percent_of_their_mean_size": 11.1}, "r²SCAN-D4 against ωB97M-V": {"on_each_member's_sign": {"agree": 2, "disagree": 0}, "on_each_pair's_order": {"agree": 1, "disagree": 0}, "mean_difference": 1.15, "mean_absolute_difference_as_percent_of_the_mean_size": 22.1, "mean_absolute_difference_in_changes_between_members_as_percent_of_their_mean_size": 16.7}, "LC-ωPBE-D3(BJ) against ωB97M-V": {"on_each_member's_sign": {"agree": 2, "disagree": 0}, "on_each_pair's_order": {"agree": 1, "disagree": 0}, "mean_difference": 3.5, "mean_absolute_difference_as_percent_of_the_mean_size": 67.3, "mean_absolute_difference_in_changes_between_members_as_percent_of_their_mean_size": 0.0}}}]}